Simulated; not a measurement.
{"formula": "Ta3Te4Se2", "space_group": "C2/m", "property": "orbital make-up of the electronic states", "method": {"name": "r²SCAN+rVV10, with Löwdin's projections of the states", "program": "our DFT code", "known_error": "In our tests on 61 crystals, our DFT code and VASP agreed within 0.05 eV on a centre and 1 point on a share nine times in ten, but another choice of orbitals often changes a share by 10 to 60% of itself, and typically moves a centre by 0.1 eV, or by 0.3 for an early metal's d and 0.7 for a metal's p."}, "notes": ["Our DFT code projects the states on free atoms' orbitals, made orthogonal by Löwdin's method, and our own script averages over energy, so counts and shares are approximate.", "A shell's centre is the mean energy of the middle 80% of its filled states, over all its element's atoms, and its marks are the means around their 10% and 90% points. Its count includes its share of the bonds, so a formally empty shell has one too.", "Energies are from the Fermi level, and states are counted down to −17 eV. A shell may have gaps between its marks, so its centre is a mean and needn't be a level. Weight in a distant band can pull a mark far out, and the centre too.", "Densities of states are of both spins, and are converged to about 5%, except beside narrow peaks and in dips. Those at the Fermi level are averaged over about 0.1 eV, so beside a steep edge they take in its tail.", "The rest of the states lies in shells that aren't named, such as most elements' outer s, or in no orbital, as between the atoms. Most metals' empty p shells aren't projected on, so their neighbours' counts and shares take in part of that weight.", "These states are calculated without spin–orbit coupling, which would split Se 4p, Ta 5d and Te 5p."], "caution": "The crystal's structure or ground state is in some doubt; see the notes after the results.", "values": {"filled_shells": {"Ta 5d": {"electrons_per_atom": 4.1, "centre_eV": -2.81, "lower_mark_eV": null, "upper_mark_eV": -0.5}, "Te 5s": {"electrons_per_atom": 1.8, "centre_eV": -11.43, "lower_mark_eV": -12.4, "upper_mark_eV": -7.3}, "Te 5p": {"electrons_per_atom": 4.2, "centre_eV": -3.1, "lower_mark_eV": -5.4, "upper_mark_eV": -1.0}, "Se 4p": {"electrons_per_atom": 4.3, "centre_eV": -3.82, "lower_mark_eV": -5.6, "upper_mark_eV": -1.8}}, "states_at_the_fermi_level_per_eV_per_atom": 0.34, "mean_states_per_eV_per_atom_in_ranges_from_the_fermi_level": {"−1.5 to 0 eV": 0.52, "−0.3 to 0 eV": 0.35, "0 to 0.3 eV": 0.34, "0 to 1.5 eV": 0.42}, "shares_at_the_fermi_level_percent": {"Ta 5d": 60, "Te 5p": 28, "Se 4p": 8, "Te 5s": 1, "the rest": 3}, "states_at_the_fermi_level_per_eV_per_atom_of_its_element": {"Ta 5d": 0.62, "Te 5s": 0.009, "Te 5p": 0.22, "Se 4p": 0.12}}, "structure": {"cell": {"a": 14.738, "b": 3.61, "c": 9.198, "beta": 111.06}, "sites": [["Ta", "2a", 0, 0, 0], ["Ta", "4i", 0.3606, 0, 0.7136], ["Te", "4i", 0.3003, 0, 0.3754], ["Te", "4i", 0.3543, 0, 1.0004], ["Se", "4i", 0.0229, 0, 0.3038]], "relaxed_in": "r²SCAN+rVV10", "starting_structure": "a calculated one, made by putting other elements into a structure from the Materials Project or the Crystallography Open Database and relaxing it with the learned potential PET-OMat"}, "ground_state": {"method": "r²SCAN+rVV10", "program": "our DFT code", "energy_above_hull_meV_per_atom": 9, "magnetic_order": "none"}, "notes_on_the_results": {"notes": ["Part of Ta 5d lies far down, among the s bands, which pull its lower mark down to −7.6 eV, so that isn't given as a value.", "Within 1.5 eV of the Fermi level the density of states, per eV and atom and averaged over about 0.1 eV, is highest (0.72) at +1.25 eV. Within 1.5 eV of the Fermi level it is lowest (0.27) at +0.45 eV.", "The remaining notes are on the crystal's structure and ground state.", "Another structure of this formula, one from our own calculations in space group Cm, lies 9 meV per atom below the crystal."]}, "run_times": {"this_property": ["Our DFT code, r²SCAN+rVV10 single point with density of states (9 atoms, 400 k-points, 2,888-point k-mesh for the density of states): 93 s on 16 vCPUs (AMD EPYC)."]}}